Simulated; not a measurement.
{"formula": "Y2Be2SiO7", "space_group": "P-42_1m", "property": "second-order optical susceptibility", "method": {"name": "r²SCAN perturbation theory to third order, for the electrons at low frequency with the ions held", "program": "The DFT code, with our own scripts for the figures over directions", "known_error": "In our tests on 17 crystals with gaps over 1.5 eV in r²SCAN, a main entry was typically 15% from the one measured with infrared light and at worst 3 times it, in NaNO₂, and small entries were far rougher."}, "notes": ["The response has local fields but no excitons, and keeps r²SCAN's own gap, which is about 5.9 eV on its k-mesh, though a mesh can miss the band edges.", "d is half of χ⁽²⁾, in Voigt's notation with x, y and z along a, b and c. Symmetry, and Kleinman's at low frequency, gives the entries that aren't listed, and all change sign in the inverted crystal.", "A powder's d is Kurtz and Perry's root mean square over orientations, which ignores phase matching. The largest d is a size, without its sign.", "Miller's ratio is the powder's d over the cube of the mean linear susceptibility.", "The remaining notes are on the crystal's structure and ground state.", "The gap in r²SCAN is typically 20 to 30% too narrow, by our tests."], "structure": {"cell": {"a": 7.285, "c": 4.754}, "sites": [["Y", "4e", 0.1591, 0.6591, 0.4932], ["Be", "4e", 0.3631, 0.8631, 0.0407], ["Si", "2a", 0, 0, 0], ["O", "2c", 0, 0.5, 0.8186], ["O", "4e", 0.3584, 0.8584, 0.7087], ["O", "8f", 0.0814, 0.1626, 0.8007]], "relaxed_in": "r²SCAN", "starting_structure": "a measured one from the Crystallography Open Database"}, "values": {"powder_d_pm_per_V": 0.39, "largest_d_with_pump_and_harmonic_polarised_alike_pm_per_V": 0.53, "light_polarised_for_that_d": "at θ = 55° from z and φ = 45° from x", "d_pm_per_V": {"d14": 0.46}, "refractive_indices_for_light_polarised": {"across c": 1.853, "along c": 1.816}, "miller_ratio_pm_per_V": 0.028}, "ground_state": {"method": "r²SCAN", "program": "dft", "energy_above_hull_meV_per_atom": 0, "magnetic_order": "none"}, "run_times": {"this_property": ["r²SCAN DFPT Raman tensors and χ⁽²⁾ with their ground state (24 atoms, 36 k-points, further k-points of its own for the field's response): 50 s on 16 vCPUs (Intel Xeon)."]}}